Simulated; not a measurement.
{"formula": "Fe14AlSi", "space_group": "P4/mmm", "property": "orbital make-up of the electronic states", "method": {"name": "r²SCAN, with Löwdin's projections of the states", "program": "our DFT code", "known_error": "In our tests on 61 crystals, our DFT code and VASP agreed within 0.05 eV on a centre and 1 point on a share nine times in ten, but another choice of orbitals often changes a share by 10 to 60% of itself, and typically moves a centre by 0.1 eV, or by 0.3 for an early metal's d and 0.7 for a metal's p."}, "notes": ["Our DFT code projects the states on free atoms' orbitals, made orthogonal by Löwdin's method, and our own script averages over energy, so counts and shares are approximate.", "A shell's centre is the mean energy of the middle 80% of its filled states, over all its element's atoms, and its marks are the means around their 10% and 90% points. Its count includes its share of the bonds, so a formally empty shell has one too.", "Energies are from the Fermi level, and states are counted down to −12 eV, or −17 for Al 3p and Si 3p. A shell may have gaps between its marks, so its centre is a mean and needn't be a level. Weight in a distant band can pull a mark far out, and the centre too.", "Densities of states are of both spins, and are converged to about 5%, except beside narrow peaks and in dips. Those at the Fermi level are averaged over about 0.1 eV, so beside a steep edge they take in its tail.", "The rest of the states lies in shells that aren't named, such as most elements' outer s, or in no orbital, as between the atoms. Most metals' empty p shells aren't projected on, so their neighbours' counts and shares take in part of that weight.", "The remaining notes are on the crystal's structure and ground state.", "r²SCAN puts the magnetic metals Cr, Fe and Co too low in energy beside many of their compounds, so one that has been made can seem unstable, most of all where that element is among its competing phases.", "r²SCAN can give a metal moments that are too large, or that the real one lacks, and can choose the wrong order."], "values": {"filled_shells": {"Fe 3d": {"electrons_per_atom": 6.8, "centre_eV": -2.49, "lower_mark_eV": -4.6, "upper_mark_eV": -0.8}, "Al 3p": {"electrons_per_atom": 2.8, "centre_eV": -3.77, "lower_mark_eV": -6.4, "upper_mark_eV": -1.1}, "Si 3p": {"electrons_per_atom": 3.3, "centre_eV": -4.5, "lower_mark_eV": -6.8, "upper_mark_eV": -1.4}}, "states_at_the_fermi_level_per_eV_per_atom": 0.53, "mean_states_per_eV_per_atom_in_ranges_from_the_fermi_level": {"−1.5 to 0 eV": 1.17, "−0.3 to 0 eV": 0.57, "0 to 0.3 eV": 0.5, "0 to 1.5 eV": 0.51}, "shares_at_the_fermi_level_percent": {"Fe 3d": 81, "Si 3p": 3, "Al 3p": 3, "the rest": 14}, "states_at_the_fermi_level_per_eV_per_atom_of_its_element": {"Fe 3d": 0.49, "Al 3p": 0.22, "Si 3p": 0.24}}, "structure": {"cell": {"a": 5.747, "c": 5.677}, "sites": [["Fe", "1a", 0, 0, 0], ["Fe", "1c", 0.5, 0.5, 0], ["Fe", "2e", 0, 0.5, 0.5], ["Fe", "2f", 0, 0.5, 0], ["Fe", "8r", 0.2523, 0.2523, 0.2458], ["Al", "1b", 0, 0, 0.5], ["Si", "1d", 0.5, 0.5, 0.5]], "relaxed_in": "r²SCAN", "starting_structure": "a calculated one from the Alexandria database"}, "ground_state": {"method": "r²SCAN", "program": "our DFT code", "energy_above_hull_meV_per_atom": 11, "magnetic_order": "ferromagnetic"}, "notes_on_the_results": {"notes": ["Within 1.5 eV of the Fermi level the density of states, per eV and atom and averaged over about 0.1 eV, is highest (1.97) at the lower end of that range. Within 1.5 eV of the Fermi level it is lowest (0.36) at +1.10 eV."]}, "run_times": {"this_property": ["Our DFT code, r²SCAN single point with density of states (16 atoms, 6×6×6 k-mesh, 12×12×12 k-mesh for the density of states, spin-polarised): 87 s on 16 vCPUs (AMD EPYC)."]}}